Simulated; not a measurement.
{"formula": "CoNi2Zn3", "space_group": "Cmmm", "property": "magnetic ground state among collinear orders", "method": {"name": "r²SCAN", "program": "dft", "known_error": "On metals of V to Ni other than oxides and halides in our tests, it told rightly whether a magnet has a net moment or is an antiferromagnet in 82 of 96, made strong magnets' net moments 14% too large on average, and gave moments to 13 of 22 that have no magnetic order. Its competing phases and elements may have used any of our builds. Put on one zero, their energies agreed within 0.13 meV per atom in nine of ten, but about one magnetic run in fifty ended in another state."}, "notes": ["The moments are spins alone, and a site's is that within a sphere whose radius is about 0.4 of its atom's shortest bond.", "A label such as Ni1 counts that element's sites, in the structure's order.", "Moments that are too large can reverse the polarisation's sign, as they do in iron.", "r²SCAN puts the magnetic metals Cr, Fe and Co too low in energy beside many of their compounds, so one that has been made can seem unstable, most of all where that element is among its competing phases.", "In our tests r²SCAN made most magnetic metals' net moments too large, a few by over half. A weak moment can be several times too large, and even a large one may not be real."], "caution": "Some of these results are doubtful; see the notes after them.", "structure": {"cell": {"a": 3.794, "b": 11.409, "c": 6.521}, "sites": [["Co", "4i", 0, 0.3324, 0], ["Ni", "2a", 0, 0, 0], ["Ni", "2d", 0, 0, 0.5], ["Ni", "4j", 0, 0.3337, 0.5], ["Zn", "4l", 0, 0.5, 0.2527], ["Zn", "8n", 0, 0.1654, 0.256]], "relaxed_in": "r²SCAN", "starting_structure": "a calculated one from the Alexandria database"}, "values": {"magnetic_order": "ferromagnetic", "kind_of_order_is_decided_in_this_method": true, "net_moment_μB_per_formula_unit": 1.43, "magnetisation_T": 0.24, "site_moments_μB": {"Co": 1.6, "Ni1": -0.06, "Ni2": -0.13, "Ni3": 0.04}, "spin_polarisation_at_fermi_level_percent": -12, "list_of_orders": [{"order": "parallel spins", "energy_meV_per_magnetic_atom": 0}, {"order": "spins opposed in none of the Co–Co pairs at 2.67 Å, all at 3.81 Å and none at 6.57 Å", "energy_meV_per_magnetic_atom": 7.7}, {"order": "spins opposed in none of the Co–Co pairs at 2.67 Å, none at 3.81 Å and all at 6.57 Å", "energy_meV_per_magnetic_atom": 11.2}, {"order": "spins opposed in none of the Co–Co pairs at 2.67 Å, all at 3.81 Å and all at 6.57 Å", "energy_meV_per_magnetic_atom": 22}, {"order": "spins opposed in all of the Co–Co pairs at 2.67 Å, none at 3.81 Å and none at 6.57 Å", "energy_meV_per_magnetic_atom": 42}]}, "ground_state": {"method": "r²SCAN", "program": "dft", "energy_above_hull_meV_per_atom": 40}, "notes_on_the_results": {"notes": ["By their coarse meshes of k-points, the list's energies can be several meV off.", "The polarisation is averaged over about 0.1 eV, and is negative since it favours the minority spin.", "The crystal's relaxation moved far from the starting structure.", "This is the lowest state found from 19 collinear starts. The list's distances and energies, per Co, are from rougher runs with fewer k-points, on the structure relaxed from parallel spins. With the two compared states relaxed and with the full k-points, the best other state lies 7.9 meV per Co higher. The list leaves out further states, from +25 up."]}}